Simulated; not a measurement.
{"formula": "Fe2HfAl", "space_group": "P4/mmm", "property": "altermagnetism and spin splitting", "method": {"name": "r²SCAN", "program": "our DFT code", "known_error": "Its classing of a given order agreed with a second analysis for all 137 antiferromagnets in our tests, so it is as sure as the calculated order and structure."}, "notes": ["The values leave out spin–orbit coupling.", "The remaining notes are on the crystal's structure and ground state.", "r²SCAN puts the magnetic metals Cr, Fe and Co too low in energy beside many of their compounds, so one that has been made can seem unstable, most of all where that element is among its competing phases.", "r²SCAN can give a metal moments that are too large, or that the real one lacks, and can choose the wrong order."], "structure": {"cell": {"a": 4.297, "c": 3.109}, "sites": [["Fe", "2e", 0, 0.5, 0.5], ["Hf", "1a", 0, 0, 0], ["Al", "1c", 0.5, 0.5, 0]], "relaxed_in": "r²SCAN", "starting_structure": "a calculated one from the Alexandria database"}, "values": {"is_altermagnet": false, "largest_spin_moment_within_a_sphere_μB": 2.12, "best_other_order_less_best_altermagnet_meV_per_magnetic_atom": -70}, "ground_state": {"method": "r²SCAN", "program": "our DFT code", "energy_above_hull_meV_per_atom": 152, "magnetic_order": "antiferromagnetic"}, "repeats": [{"of": "an analysis of altermagnetism", "report": ["VASP calculated it again in r²SCAN, from its magnetic order and with no atom moved. The largest moment in an atom's sphere is 2.13 μB, where it was 2.12.", "Spin symmetry: it isn't an altermagnet, since a translation takes one spin's atoms to the other's, which makes the two spins' bands the same at every k-point. VASP made no search of its own for magnetic orders. It recalculated the best order that isn't an altermagnet and the ground state's best order that is one. Against the best order that isn't an altermagnet, that rival lies 70 meV per Fe higher. That compares the best order of each sort on the structure and k-points of the search's rougher runs, and so leaves out what each gains by relaxing."], "run_times": {"this_calculation": ["VASP, r²SCAN single point, 3 runs (spin-polarised): from 1.9 min (8 atoms, 36 k-points, light settings) to 4.0 min (4 atoms, 784 k-points) on 4 vCPUs (Intel Xeon), summing to 9.7 min.", "VASP, r²SCAN single point, 2 runs (8 atoms, 392 k-points, spin-polarised): 5.8 to 6.0 min each on 16 vCPUs (AMD EPYC).", "Together these used 3.8 vCPU-hours."]}}], "notes_on_the_results": {"notes": ["In the calculated order, spins are parallel out to 3.04 Å, and opposed in all of the Fe–Fe pairs at 3.11 Å and in none at 4.30 Å. The real crystal's pattern can be another.", "It isn't an altermagnet, since a translation takes one spin's atoms to the other's, which makes the two spins' bands the same at every k-point. Of the orders that were searched, the best altermagnet lies 70 meV per Fe higher. That compares the best order of each sort on the structure and k-points of the search's rougher runs, and so leaves out what each gains by relaxing."]}}